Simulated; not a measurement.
{"formula": "Ba6Au3N2", "space_group": "I4/mmm", "property": "orbital make-up of the electronic states", "method": {"name": "r²SCAN, with Löwdin's projections of the states", "program": "our DFT code", "known_error": "In our tests on 61 crystals, our DFT code and VASP agreed within 0.05 eV on a centre and 1 point on a share nine times in ten, but another choice of orbitals often changes a share by 10 to 60% of itself, and typically moves a centre by 0.1 eV, or by 0.3 for an early metal's d and 0.7 for a metal's p."}, "notes": ["Our DFT code projects the states on free atoms' orbitals, made orthogonal by Löwdin's method, and our own script averages over energy, so counts and shares are approximate.", "A shell's centre is the mean energy of the middle 80% of its filled states, over all its element's atoms, and its marks are the means around their 10% and 90% points. Its count includes its share of the bonds, so a formally empty shell has one too.", "What a shell has below the lowest energy that is counted, as in the 2s bands of N, O and F, is left out, so its count can be short.", "Energies are from the Fermi level, and states are counted down to −12 eV, or −17 for Ba 5p. A shell may have gaps between its marks, so its centre is a mean and needn't be a level. Weight in a distant band can pull a mark far out, and the centre too.", "Densities of states are of both spins, and are converged to about 5%, except beside narrow peaks and in dips. Those at the Fermi level are averaged over about 0.1 eV, so beside a steep edge they take in its tail.", "The empty d shell of Ba is projected on for the shares, and not for the counts.", "The d shell of Ba is wide enough to take in part of the neighbours' states, so its weight at the Fermi level can be too high.", "These states are calculated without spin–orbit coupling, which would split Au 5d and Ba 5p."], "caution": "Some of these results are doubtful; see the notes after them.", "values": {"filled_shells": {"Ba 5p": {"electrons_per_atom": 6.0, "centre_eV": -13.78, "lower_mark_eV": -14.6, "upper_mark_eV": -12.7}, "Au 5d": {"electrons_per_atom": 9.9, "centre_eV": -4.5, "lower_mark_eV": -4.9, "upper_mark_eV": -4.3}, "N 2p": {"electrons_per_atom": 4.7, "centre_eV": -1.51, "lower_mark_eV": -2.1, "upper_mark_eV": -1.0}}, "states_at_the_fermi_level_per_eV_per_atom": 0.58, "mean_states_per_eV_per_atom_in_ranges_from_the_fermi_level": {"−1.5 to 0 eV": 0.55, "−0.3 to 0 eV": 0.48, "0 to 0.3 eV": 0.7, "0 to 1.5 eV": 0.81}, "shares_at_the_fermi_level_percent": {"Ba 5d": 52, "N 2p": 7, "Au 5d": 1, "the rest": 40}, "states_at_the_fermi_level_per_eV_per_atom_of_its_element": {"Ba 5d": 0.56, "Au 5d": 0.023, "N 2p": 0.21}}, "structure": {"cell": {"a": 5.22, "c": 27.168}, "sites": [["Ba", "4e", 0, 0, 0.3019], ["Ba", "8g", 0, 0.5, 0.0841], ["Au", "2a", 0, 0, 0], ["Au", "4e", 0, 0, 0.172], ["N", "4e", 0, 0, 0.3904]], "relaxed_in": "r²SCAN", "starting_structure": "a calculated one from the Alexandria database"}, "ground_state": {"method": "r²SCAN", "program": "our DFT code", "energy_above_hull_meV_per_atom": 87, "magnetic_order": "none"}, "notes_on_the_results": {"notes": ["Within 1.5 eV of the Fermi level the density of states, per eV and atom and averaged over about 0.1 eV, is highest (1.37) at −1.10 eV. It stays above half of that from −1.28 to −0.93 eV. Within 1.5 eV of the Fermi level it is lowest (0.19) at −0.65 eV.", "The rest of the states lies in shells that aren't named, such as most elements' outer s, or in no orbital, as between the atoms. At the Fermi level it is so large that the named shells are a poor description. Most metals' empty p shells aren't projected on, so their neighbours' counts and shares take in part of that weight."]}, "run_times": {"this_property": ["Our DFT code, r²SCAN single point with density of states, 2 runs (11 atoms, 7×7×7 k-mesh, 13×13×13 k-mesh for the density of states): 65 to 68 s each on 16 vCPUs (Intel Xeon).", "Of these, the runs added for the analysis of the shells (methods run: r²SCAN) used 18 vCPU-minutes.", "Of these, the runs added for the analysis of the Fermi level (methods run: r²SCAN) used 17 vCPU-minutes.", "A calculation may also rest on runs that weren't added for it."]}}